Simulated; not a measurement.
{"formula": "Rb2PdBr6", "space_group": "Fm-3m", "property": "electronic permittivity and Born charges", "method": {"name": "HSE06 perturbation theory, with the ions held, on the structure from r²SCAN+rVV10", "program": "dft", "known_error": "In our tests of HSE06 on 19 crystals without moments, the electronic permittivity was typically 2% from the measured one, and at worst 35% too low."}, "notes": ["The indices and the reflectance, at normal incidence, hold well below the gap and above the vibrations, and the polarisability is by Clausius and Mossotti's relation.", "Tensors have x along a and y in the plane of a and b, and a Born tensor is that of the atom at its site's listed position, with a row for each direction of the field.", "The structure's stability wasn't tested in HSE06."], "caution": "Some of these results are doubtful; see the notes after them.", "structure": {"cell": {"a": 10.308}, "sites": [["Rb", "8c", 0.25, 0.25, 0.25], ["Pd", "4a", 0, 0, 0], ["Br", "24e", 0.241, 0, 0]], "relaxed_in": "r²SCAN+rVV10", "starting_structure": "a calculated one from the Materials Project"}, "values": {"electronic_permittivity": 4.38, "refractive_index": 2.09, "principal_refractive_indices": [2.093, 2.093, 2.093], "birefringence": 0.0, "reflectance_below_the_gap": 0.125, "electronic_polarisability_Å3_per_formula_unit": 34.6, "electronic_permittivity_tensor": [[4.38, 0, 0], [0, 4.38, 0], [0, 0, 4.38]], "born_charges_e": [{"site": "Rb", "mean": 1.27}, {"site": "Pd", "mean": 1.21}, {"site": "Br", "mean": -0.62, "tensor": [[-1.64, 0, 0], [0, -0.11, 0], [0, 0, -0.11]]}]}, "ground_state": {"method": "r²SCAN+rVV10", "program": "dft", "energy_above_hull_meV_per_atom": 0, "magnetic_order": "none"}, "notes_on_the_results": {"notes": ["Where the gap without exact exchange is narrow or closed, as it is here, HSE06's electronic permittivity can be far off.", "The remaining notes are on the crystal's structure and ground state.", "In our tests on compounds of Rh, Ir, Pd, Pt or Au with oxygen or a halogen, so narrow a gap in r²SCAN+rVV10 was typically 45 to 65% narrower than HSE06's, which may itself be too wide."]}, "run_times": {"this_property": ["HSE06 single point (9 atoms, 3×3×3 k-mesh): 7 s on 16 vCPUs (AMD EPYC).", "HSE06 DFPT permittivity and Born charges with their ground state (9 atoms, 3×3×3 k-mesh, 4×4×4 k-mesh for the field's response in a reduced basis, 8×8×8 k-mesh for the sum of the electric susceptibility, 2×2×2 k-mesh for the exact exchange in that response): 3.4 min on 32 vCPUs (AMD EPYC).", "Together these used 1.8 vCPU-hours."]}}